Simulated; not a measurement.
{"formula": "Zr3InN", "space_group": "P-1", "property": "magnetic ground state among collinear orders", "method": {"name": "r²SCAN", "program": "dft", "known_error": "On metals with no moment on V to Ni or in an f shell in our tests, it told rightly whether a magnet has a net moment or is an antiferromagnet in 4 of 7, gave moments to 7 of 18 that have no magnetic order, and made weak magnets' moments several times too large. Its competing phases and elements may have used any of our builds. Put on one zero, their energies agreed within 0.13 meV per atom in nine of ten, but about one magnetic run in fifty ended in another state."}, "notes": ["The moments are spins alone, and a site's is that within a sphere whose radius is about 0.4 of its atom's shortest bond.", "A label such as Zr1 counts that element's sites, in the structure's order.", "r²SCAN can give a metal moments that are too large, or that the real one lacks, and can choose the wrong order."], "caution": "Some of these results are doubtful; see the notes after them.", "values": {"magnetic_order": "ferromagnetic", "kind_of_order_is_decided_in_this_method": false, "net_moment_μB_per_formula_unit": 0.5, "magnetisation_T": 0.063, "site_moments_μB": {"Zr1": 0.48, "Zr2": 0.03, "Zr4": 0.03}, "spin_polarisation_at_fermi_level_percent": -7, "list_of_orders": [{"order": "spins opposed in none of the Zr1–Zr1 pairs at 3.25 Å, all at 7.36 Å and all at 7.97 Å", "energy_meV_per_magnetic_atom": -1.0}, {"order": "parallel spins", "energy_meV_per_magnetic_atom": 0}, {"order": "spins opposed in none of the Zr1–Zr1 pairs at 3.25 Å, none at 7.36 Å and all at 7.97 Å", "energy_meV_per_magnetic_atom": 0.7}, {"order": "spins opposed in none of the Zr1–Zr1 pairs at 3.25 Å, all at 7.36 Å and none at 7.97 Å", "energy_meV_per_magnetic_atom": 2.9}, {"order": "spins opposed in all of the Zr1–Zr1 pairs at 3.25 Å, none at 7.36 Å and all at 7.97 Å (0.2 μB on Zr)", "energy_meV_per_magnetic_atom": 30}]}, "structure": {"cell": {"a": 3.246, "b": 7.362, "c": 7.973, "alpha": 84.99, "beta": 90.31, "gamma": 79.09}, "sites": [["Zr", "1a", 0, 0, 0], ["Zr", "1h", 0.5, 0.5, 0.5], ["Zr", "2i", 0.1259, 0.2765, 0.2508], ["Zr", "2i", 0.201, 0.113, 0.6259], ["In", "2i", 0.4865, 0.3574, 0.8789], ["N", "2i", 0.3317, 0.813, 0.5626]], "relaxed_in": "r²SCAN", "starting_structure": "a calculated one from the Alexandria database"}, "ground_state": {"method": "r²SCAN", "program": "dft", "energy_above_hull_meV_per_atom": 103}, "notes_on_the_results": {"notes": ["By their coarse meshes of k-points, the list's energies can be several meV off.", "The polarisation is averaged over about 0.1 eV, and is negative since it favours the minority spin.", "The crystal lies 103 meV per atom above another structure of this formula, one built by analogy with a form of Zr₃AlN, in space group Cmcm.", "The magnetic order is undecided, since the lowest states are too close to rank with confidence. One of them has opposed spins and no net moment, and the values are for another.", "This is the lowest state found from 12 collinear starts. The list's distances and energies, per magnetic atom, are from rougher runs with fewer k-points, on the structure relaxed from parallel spins. With the full k-points, and relaxed only where that promised a gain, the best other state lies 2.3 meV per magnetic atom higher. The list leaves out further states, from +23 up. The atoms that count as magnetic here are 1/6 of the Zr."]}}